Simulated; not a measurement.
{"formula": "Li2C6H4O8S2·2H2O", "space_group": "P-1", "property": "point defect", "of": {"defect": "Li vacancy"}, "method": {"name": "r²SCAN+rVV10 supercell at one k-point, searched from several starting structures in PBEsol, corrected for its size, and set against HSE06's band edges", "program": "VASP 6.6.1, with our DFT code for the band edges and the permittivity, and pydefect 0.10.1 for the correction"}, "notes": ["Charges from +3 to −1 were calculated, in a supercell of 112 atoms whose images lie 10.6 Å apart. There, at one mean-value k-point, away from Γ, VASP relaxed eight defect structures with PBEsol, and then, with r²SCAN+rVV10, the best at each charge that the defect held. A relaxation stops, often at its first step in the second functional, once it is predicted to gain under 4 meV more in the first or 8 meV in the second, and that gain is counted. One that runs out of steps may have up to 50 meV left. The size correction (after Kumagai and Oba) uses a static permittivity of 4.0 to 4.9 by axis.", "The remaining notes are on the crystal's structure and ground state.", "The gap in r²SCAN+rVV10 is typically 20 to 30% too narrow, by our tests."], "caution": "Some of these results are doubtful; see the notes after them.", "values": {"host_band_gap_eV": 4.18, "stable_charges": [0, -1], "further_charges_may_be_stable": true, "transition_levels": [{"charges": "0/-1", "above_valence_band_eV": null, "below_conduction_band_eV": null}], "formation_energy_with_fermi_level_at_valence_band_top_eV": {"0": null, "-1": 2.58}, "formation_energy_with_fermi_level_in_mid_gap_eV": 0.49, "growth_for_these_energies": {"chemical_potentials_from_elements_at_0_K_eV": {"Li": -3.13}, "in_equilibrium_with": ["the phases into which the crystal would decompose, in its place", "elemental C", "elemental S", "solid CO₂ from the Materials Project", "solid H₂O from the Materials Project", "solid Li₂SO₄·H₂O from the Materials Project"]}}, "structure": {"cell": {"a": 4.686, "b": 7.057, "c": 8.341, "alpha": 92.62, "beta": 95.51, "gamma": 101.29}, "sites": [["Li", "2i", 0.1804, 0.3529, 0.4726], ["H", "2i", 0.0032, 0.0753, 0.2818], ["H", "2i", 0.2344, 0.9757, 0.6078], ["H", "2i", 0.3348, 0.8078, 0.9541], ["H", "2i", 0.3718, 0.7324, 0.6853], ["C", "2i", 0.4065, 0.6729, 0.9729], ["C", "2i", 0.4048, 0.5984, 0.1241], ["C", "2i", 0.5022, 0.5744, 0.8471], ["O", "2i", 0.11, 0.8623, 0.6471], ["O", "2i", 0.0796, 0.5903, 0.3586], ["O", "2i", 0.1892, 0.8893, 0.2162], ["O", "2i", 0.4387, 0.2068, 0.5987], ["O", "2i", 0.5074, 0.641, 0.6972], ["S", "2i", 0.298, 0.7291, 0.2853]], "relaxed_in": "r²SCAN+rVV10", "starting_structure": "a measured one from the Crystallography Open Database"}, "ground_state": {"method": "r²SCAN+rVV10", "program": "our DFT code", "energy_above_hull_meV_per_atom": 126, "magnetic_order": "none"}, "notes_on_the_results": {"notes": ["Aligned by the mean electrostatic potential, HSE06's valence-band top lies 0.47 eV below r²SCAN+rVV10's, and its conduction-band bottom 0.36 eV above r²SCAN+rVV10's, whose gap is 3.36 eV with the supercell's settings. Unless it is said below, a deep level stays put while those edges move, so its depth changes by that edge's shift.", "The level (0/−1) isn't settled: at a charge of 0, the search for a trapped hole found only one that has at most a quarter of its orbital on any one atom, and whose depth this method can't give. Such a carrier can still be a small polaron that one atom shares with its neighbours. By r²SCAN or r²SCAN+rVV10, with the self-interaction taken out, most that we examined had over two thirds of their orbital on seven atoms. It isn't known whether the defect can turn positive.", "At a charge of −1, its 5 nearest O (at first 1.99 to 2.13 Å away) move by up to 0.4 Å outwards.", "By these energies the crystal can't form from H₂ and O₂ at 1000 K and 1 bar (−0.71 eV for H and −1.10 eV for O), so, of the growths that its competing phases allow, the one that needs the least of those gases is taken, whether or not it is the best. These energies put the crystal 126 meV per atom above its competing phases of other formulas, so it is taken as level with them, which narrows the chemical potentials' range or fixes them.", "These further numbers aren't settled. At a charge of 0 the search for a trapped hole found one that is bound by 1.67 eV, but only 23% of it lies on its leading atom. The distortion that traps the hole costs 0.99 eV, so that its light would peak at 1.52 eV.", "These numbers aren't settled, and are only for information. With the Fermi level at the valence-band top, the formation energy came out at 2.33 eV or less at a charge of 0. A bound isn't a run's energy, but that of the next charge with a weakly bound carrier added.", "With the Fermi level less than 1.60 eV below the conduction-band bottom its energy is below zero, so it would form until it had pushed the Fermi level back. No growth is in equilibrium with so unstable a crystal. Its own atoms' chemical potentials are on average 0.13 eV higher than those that are used, and one element's may be many times that, which would shift the formation energies, but not the levels.", "HSE06 often makes so wide a gap too narrow, by a few tenths of an eV or, in the widest, by over 2 eV, so levels may lie further from one edge or both than is given, and one just inside the true gap may be missed. The edges' error also passes into the formation energies of charged states, and of those with a shallow or localised carrier."], "on_the_method": {"known_error": "This sort of defect wasn't checked systematically, but donors' levels deeper than 0.1 eV were 0.4 eV from measured ones on average, and anion vacancies' 0.6 eV; formation energies were 0.5 eV off for Schottky and Frenkel pairs, nearly all in halides, and a like calculation of neutral oxygen vacancies was 0.8 eV off."}}, "run_times": {"this_property": ["Our DFT code, r²SCAN single point, 2 runs (28 atoms): 6 s (40 k-points) and 15 s (160 k-points) on 16 vCPUs (AMD EPYC).", "Our DFT code, r²SCAN single point with band energies, 2 runs (28 atoms, 40 k-points): 10 s (bands at 23 k-points) and 15 s (bands at 141 k-points) on 16 vCPUs (AMD EPYC).", "Our DFT code, HSE06 single point with band energies (28 atoms, 24 k-points, bands at 2 k-points): 47 s on 16 vCPUs (AMD EPYC).", "Our DFT code, r²SCAN single point with band energies (28 atoms, 72 k-points, bands at 4 k-points): 14 s on 16 vCPUs (Intel Xeon).", "Our DFT code, r²SCAN DFPT Γ-point phonons, permittivity and Born charges with their ground state (28 atoms, 40 k-points, further k-points of its own for the field's response): 99 s on 16 vCPUs (Intel Xeon).", "pydefect, finite-size charge corrections, 30 runs: 2 to 4 s each on 4 vCPUs, summing to 73 s.", "Its runs, timed or not, include those on the perfect crystal, and any on an element, but not those behind its hull of competing phases."]}}